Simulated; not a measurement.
{"what": "The passage of one Fe atom through monolayer 1H-TaS₂ with one Ta vacancy.", "series": ["Metals through monolayer 1H-TaS₂ with one Ta vacancy (the metal changes)", "Fe through openings in monolayer 1H-TaS₂ (the opening changes)", "Fe through sheets with one metal vacancy (the sheet changes)"], "method": "Plane-wave PAW DFT in our DFT code, with a smooth cutoff about 510 eV, Gaussian smearing of 0.1 eV, a dipole correction and a search for lower electronic states at each minimum and top. Structures, and every value that names no other method, are from rev-vdW-DF2 on a shifted 2×2 k-mesh, at its own lattice constant. The values of r²SCAN+rVV10, RPBE are single points at those structures, and not their own minima or saddles. RPBE has no dispersion. In our tests r²SCAN+rVV10 made cells of this sheet magnetic with no guest, which is probably false and makes that method's values noisy. Each value under energies includes the change that rev-vdW-DF2 gave on a shifted 4×4 k-mesh. The periodic cell is neutral, with one guest, and the sheet free-standing, with no substrate, metal film or field. Energies are static, with no zero-point or thermal terms, and with collinear spin and no spin–orbit coupling.", "search": "The learned potential PET-MAD-S 1.6 proposed the structures: it dropped the atom on up to ten spots of each face (or of one, where they're alike) and put it at 16 random places in the sheet, all within 2.5 Å of the defect's middle. The minima and tops given here were then relaxed in rev-vdW-DF2, with every atom free and the cell fixed, the tops by a climbing elastic band. The atom was also dropped into the widest channel in rev-vdW-DF2 itself. The path is the lowest over all those hops, which may be joined through copies by symmetry. Hops that looked far lower than the highest weren't climbed. No path was tried on which the atom stays behind in place of one of the sheet's, so a lower route may exist.", "lab_check": "The barriers are unchecked, as we found no measured one for a metal's passage through a known opening. Against related measurements, mostly on supported sheets or bulk crystals, r²SCAN+rVV10 missed two of our marks. Taking a top under the free atom's energy plus 0.3 eV as passable, it gave 4 of 5 reported outcomes (3 of them inferred with DFT's help), but not the only one that was blocked, Au at bilayer silica. For K on graphene it gave a binding 46% (0.46 eV) stronger, and a height just over 7% lower, than those on graphite, against marks of 25% and 7%. It met our marks on 6 bond lengths in graphene's holes (1.2% off on average; 4 are EXAFS fits of N-doped carbon powders) and on adatoms' sites and magnetism (5 of 6 right, but not Co's site).", "known_errors": "The search can miss a lower path or minimum. A second one, with other random starts and twice the effort, moved 5 of 58 random cases' barriers by over 0.1 eV: one down by 0.4 eV (53%), and four up by 8 to 14%. Another learned potential led DFT to a barrier over 0.1 eV lower in 2 of 27 (by 4 to 5%), and to such a deeper minimum in 1 of 28 (by 7% of its binding). Cells about twice as large moved 10 barriers by 0.05 eV on average (1.5% of their mean, but 45% of the smallest), and their binding energies by up to 7%, though the cases that depend most on the k-mesh weren't among them. In 4 cases VASP, on the same structures, differed by up to 0.02 eV in the barrier (at most 8%) and up to 0.13 eV in the binding energy (29% of that one).", "definitions": "A minimum counts if the guest has pulled none of the sheet's atoms from its place and lies within 3.3 Å of the defect's axis, or else only where no other was found. A landing is the lowest such one that an atom dropped from that side relaxed into, which can lie within the sheet, or at which the proposed paths stopped at over 2.1 Å from the middle on that side, if the way from there has the same top. A barrier is the path's top over that landing, so it leaves out the energy to get away again afterwards. The binding energy is the free atom's and the empty sheet's, less that of the deepest minimum that counts, which needn't lie on the path. A height is over the sheet's middle plane, as that lies about the atom. The solid metal is bcc Fe.", "empty_sheet": {"cell": "S32Ta15", "unstrained_lattice_constant_A": 3.325, "faces_are_alike": true, "widest_straight_channel_radius_to_the_nuclei_A": 1.86, "cell_moment_muB": {"rev-vdW-DF2": 0.0, "r²SCAN+rVV10": 0.96, "RPBE": 0.0}, "work_function_of_the_upper_face_eV": 5.86, "about": "This is the lowest form that was found from starts near the plain cut. One whose atoms have hopped to other sites could be lower.", "largest_move_as_the_opening_relaxed_A": 0.86}, "free_atom_moment_muB": {"rev-vdW-DF2": 4.0, "r²SCAN+rVV10": 4.0, "RPBE": 4.0}, "outcome": "From above the atom relaxes as far as it does from below, so no barrier was found on the way in. What holds it back is the depth of its minimum. Another drop stopped further out, at a height of 1.9 Å and 3.8 eV higher in rev-vdW-DF2, and the hop in from there wasn't climbed. In rev-vdW-DF2 the opening holds the atom 4.5 eV more tightly than the perfect sheet does, so getting away costs more than passing.", "energies": {"barrier_from_above_eV": {"rev-vdW-DF2": 0.0}, "binding_energy_eV": {"rev-vdW-DF2": 8.8, "r²SCAN+rVV10": 8.22, "RPBE": 7.94}, "deepest_minimum_over_the_solid_metal_eV": {"rev-vdW-DF2": -3.77}, "deepest_minimum_over_an_adatom_on_the_perfect_sheet_eV": {"rev-vdW-DF2": -4.47, "r²SCAN+rVV10": -4.26, "RPBE": -4.39}}, "agreement": {"binding_energy": "The 3 functionals span 0.86 eV (10% of rev-vdW-DF2's value), and agree on the sign."}, "landing_from_above": {"height_A": -0.0, "nearest_neighbours_A": {"S": [2.34, 2.34, 2.34, 2.34, 2.34, 2.34]}, "guest_hirshfeld_moment_muB": 0.0, "guest_bader_charge_e": 0.67, "sheet_bonds_opened": ["S–S from 2.12 to 2.99 Å", "S–S from 2.13 to 2.99 Å"], "largest_move_of_a_sheet_atom_A": 0.76, "cell_moment_muB": {"rev-vdW-DF2": 0.0, "r²SCAN+rVV10": 2.75, "RPBE": 0.87}, "work_function_of_the_upper_face_eV": 6.07}, "structures": {"about": "Cartesian positions in Å, from rev-vdW-DF2, of the guest and of 24 of the sheet's atoms about its way.", "cell": [[13.302, 0.0, 0.0], [-6.651, 11.52, 0.0], [0.0, 0.0, 17.0]], "empty": ["S 1.64 -0.95 1.35", "S 1.39 -0.86 -0.76", "Ta -1.85 3.03 -0.14", "S -0.05 1.65 0.78", "S 0.00 1.89 -1.33", "S -1.63 4.79 1.53", "Ta 1.71 -3.12 0.14", "S 3.33 -3.81 -1.53", "Ta 3.54 0.04 0.10", "S 4.96 -0.98 -1.55", "Ta 1.81 3.04 -0.10", "S 3.31 1.97 1.58", "S 3.36 1.88 -1.58", "S 1.63 4.79 1.55", "S -4.95 -0.94 1.52", "S -3.30 -3.82 -1.52", "Ta -3.27 -0.07 -0.10", "S -1.78 -1.04 1.64", "S -1.80 -1.02 -1.65", "S -3.28 1.90 1.48", "S -3.36 1.91 -1.67", "Ta -1.69 -2.81 0.10", "S -0.03 -3.86 1.66", "S 0.01 -3.79 -1.48"], "landing_from_above": ["Fe 0.00 0.00 0.00", "S 1.56 -0.90 1.50", "S 1.56 -0.90 -1.50", "Ta -1.64 2.85 0.00", "S 0.00 1.80 1.49", "S 0.00 1.80 -1.49", "S -1.66 4.79 1.56", "Ta 1.64 -2.85 0.00", "S 3.32 -3.83 -1.56", "Ta 3.29 0.00 0.00", "S 4.98 -0.95 -1.56", "Ta 1.65 2.85 0.00", "S 3.32 1.91 1.55", "S 3.32 1.91 -1.55", "S 1.66 4.79 1.56", "S -4.98 -0.95 1.56", "S -3.32 -3.83 -1.56", "Ta -3.29 0.00 0.00", "S -1.56 -0.90 1.50", "S -1.56 -0.90 -1.50", "S -3.32 1.92 1.55", "S -3.32 1.92 -1.55", "Ta -1.64 -2.86 0.00", "S 0.00 -3.83 1.55", "S 0.00 -3.83 -1.55"]}, "run_times": ["relaxation with rev-vdW-DF2 in our DFT code (3 atoms): 9 s on 8 vCPUs (AMD EPYC).", "starting structures, relaxed by the learned potential PET-MAD-S 1.6 (47 atoms): 48 s on 4 vCPUs (AMD EPYC).", "rev-vdW-DF2 relaxations in our DFT code, with searches for lower electronic states, 25 runs (47 to 48 atoms): 83 to 520 s each on 16 vCPUs (AMD EPYC).", "a search for resting places and paths, by the learned potential PET-MAD-S 1.6 (48 atoms): 49 s on 8 vCPUs (AMD EPYC).", "single points in our DFT code, with searches for lower electronic states, by rev-vdW-DF2, r²SCAN+rVV10, RPBE, 3 runs (1 to 48 atoms): 550 to 2,248 s each on 16 vCPUs (AMD EPYC, Intel Xeon).", "rev-vdW-DF2 relaxation of the solid metal in our DFT code (1 atoms): 16 s on 8 vCPUs (Intel Xeon)."]}